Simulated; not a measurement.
{"title": "A matched pair for the selective deposition of Ru: Ru(tmm)(CO)₃, with SiMe₂(NMe₂)₂ as the inhibitor, on TiSi₂(001) and on SiOCH", "precursor": "Ru(tmm)(CO)₃ [tricarbonyl(trimethylenemethane)ruthenium]", "inhibitor": "SiMe₂(NMe₂)₂ [bis(dimethylamino)dimethylsilane]", "co-reactant": "H₂ [hydrogen]", "series": ["Selective deposition: Ru(tmm)(CO)₃ [tricarbonyl(trimethylenemethane)ruthenium], after SiMe₂(NMe₂)₂ [bis(dimethylamino)dimethylsilane], on two surfaces. The first is each member in turn, and the second is methylated amorphous SiO₂ (a model of SiOCH), with 2.8 Si–CH₃ and 1.4 OH per nm²"], "method": "Plane-wave PAW DFT, on periodic slabs. Learned potentials quenched any glass and proposed the poses and paths, and r²SCAN+rVV10 refined the lowest, so it gives the structures, bond lengths and charges. The other functionals' energies are single points on those structures, with hybrids only where the slab has a gap. A lower pose or path may exist, and only a few sorts of first reaction were searched. On a layer those were up to three sorts at what is left of the surface, and one attack on the inhibitor.", "known_errors": "Such calculations failed our test of whether they predict a measured selectivity. A kinetic rule, which we fixed beforehand, turned their energies into a call of growth on one surface, on the other, or with no selectivity. It was right for 22 of 50 published cases (44%), where always saying “no selectivity” is right for 25. Of the 25 selective cases it got 6 and had 3 backwards, and it called 9 of the other 25 selective. Where all the functionals agreed it was right for 19 of 38. On 24 further cases it got 11, as does that same guess. This tests the slabs, the energies and that rule together, and says nothing of any one energy's accuracy. The simpler comparisons of rates that are given here weren't tested themselves, and neither they nor the methods' agreement should be read as a forecast of whether or where a film grows. Each surface is one small, ideal patch, which is taken to stay as it is. A rate is that of the most reactive site that was found, however scarce, so a face with few such sites can seem as reactive as one with many. Steps, grain boundaries, dirt, later reactions, the precursor's decomposition in the gas and the growth of nuclei are left out, so a ratio of first steps' rates isn't a film's selectivity. This method's transition states missed our check against measurements: r²SCAN+rVV10 put 18 of 19, mostly of small molecules on silicon and metals, lower against the gas than experiments do, and was off by 0.38 eV on average (76% of their mean size, or 3.7 decades in a rate at 250 °C), and rev-vdW-DF2 by 0.30 eV (59%). A second check judged r²SCAN+rVV10's mean errors by pass marks that we fixed beforehand. Its measurements are mostly of small molecules, and its desorptions mostly of weakly bound ones, near 200 K. The 55 free-energy barriers to desorption from metals were 22% off, mostly too high, which passes, but is no better than guessing one value for all (rev-vdW-DF2 was 30% off, mostly too low, and misses). Without Au and Ag r²SCAN+rVV10's error is 32%, which would miss. The 31 on bare oxides and graphite were 18% off, which passes (rev-vdW-DF2 was 29% off, and misses). The 20 prefactors of desorption were 1.5 decades off, mostly too high, which only just passes, but is no better than guessing one value for all. The 16 free-energy barriers to a first reaction on metals were 26% off, mostly too low, which misses (rev-vdW-DF2 was 26% off, mostly too low, and misses). The 14 free-energy barriers to a layer's decomposition on metals were 51% off, mostly too high, which misses, and is no better than guessing one value for all (rev-vdW-DF2 was 50% off, and misses). The worst was four times too high, in a perfect layer that left its fragments no free site, and 3 more layers gave no value. The 10 chances that a precursor reacts at a collision were 4.2 decades off, too high in 8, which misses, and is no better than guessing one value for all (rev-vdW-DF2 was 4.0 decades off, too high in 8, and misses). About half of those references are our estimates from the dose that saturates a face, whereas the calculation is for its best site. The 12 chances that H₂ or CH₄ reacts at a collision with a metal were 1.6 decades off, too high in 12, which passes (rev-vdW-DF2 was 1.0 decades off, too high in 10, and passes). The 43 full layers' densities were 27% off, which misses. On metals the outcome was right for 42 of 43 molecules that react on heating, and 18 of 27 that leave whole, which misses. Another 5 of its slowest cases hadn't ended. No rate was checked for a precursor of Mo, Ru or Hf, on a native oxide, or for any precursor on a layer. The TiSi₂(001) slab isn't in its lowest form. The values here count from the slab as it was prepared, unless they say otherwise. We didn't test whether a state has taken a lower form. The SiOCH slab may not be in its lowest form. ", "definitions": "Energies are electronic ones, in eV, with no zero-point term. A binding energy, a top and a reaction energy count from the surface and the molecule apart, and are negative where they lie lower. A reaction's top is its highest saddle, or what stands in for one, and its products may lie higher still. Its barrier is that top above the whole molecule's bound state, as it's given. No barrier was searched between that state and the gas or a path's start, so the desorption barrier is taken as the binding's size. A reaction's values are those of the site where its path was followed, and its product may lie lower at another. A table of the fastest reaction's rates takes each method's own fastest at each temperature. But on a layer each reaction's way in from the gas was followed too, and gives the top where it's the harder step. A layer's loss counts from the intact layer, with any co-reactant apart. It's that of one of the better-held molecules, so a weaker one may go sooner, and the last ones later. A method that has no value for it is given r²SCAN+rVV10's in the fates. Those and the uptakes are a freshly dosed layer's, before any co-reactant. A star marks what is bound to the surface, and ·H a molecule or ligand that has taken up a hydrogen.", "rates": {"about": "Rates are by transition-state theory, from each named method's energies on r²SCAN+rVV10's structures, with a value for each temperature. The spread is the range of the methods' logarithms. rev-vdW-DF2 and optB88-vdW are close kin, so their agreement shows little. Gases are ideal, with their translation, rigid rotation, symmetry number and spin. Calculated vibrations are r²SCAN+rVV10's harmonic ones, of the whole molecule and of the surface's light atoms that it engages. A small imaginary one counts as real, and any under 50 cm⁻¹ is raised to that. Estimated vibrations come from a rule of ours, which turns a gas's rigid motions into soft vibrations and is fitted to calculated ones, so their prefactors are only typical ones. On 919 calculated states, most of them outside that fit, it misses the free energy's thermal part by 12% on average (about 13-fold in a rate at 280 °C), and by far more with bulky ligands, so it's shifted to match a like calculated state where there is one. For a bulky precursor that is bonded or reacting on an insulator's layer, that shift instead comes from fits of ours to how tightly its structure is held, made on about 4,000 calculated states. With each face left out in turn, they miss those states' thermal part by 5% on average (about threefold in a rate at 250 °C). They're less sure in the most crowded states, and at a top that is no saddle. On a conductor's layer the same fits are used, and are less sure, since they were made on insulators. They're corrected there by half of their mean miss on the clean face, for that precursor or else for others. Every site is taken to cover 0.2 nm², to match the calculated one, to ignore its neighbours and to trap each molecule that strikes it while it's empty. Desorption follows from that by detailed balance. “At once” marks a constant over kT/h, about 10¹³ s⁻¹, where this theory fails and no spread is given. A reaction's rate is how fast an unreacted site is converted for good, if that were its only reaction. A product can fall back until its by-product leaves, or until a further step uses it up, which is assumed to take a second. Only the time that a site spends unreacted is counted, so a rate can exceed that step's. A reaction with no barrier, whose product lies below the bound molecule, is taken straight from the gas, with no wait as that molecule, so its rate is an upper limit. A layer's group that leaves as a molecule counts as lost only once it's in the gas. An H atom that splits off an arriving molecule on a metal is assumed not to return. The rate includes the wait for a molecule, so it can't exceed the collisions, and methods that all reach that limit may still differ on the barrier. Tunnelling, other conformers and a weakly bound molecule's free gliding are left out, so the spread isn't the whole error. These are single steps on an ideal face, and not rates of growth.", "celsius": [150, 250, 350], "pressures_Pa": {"precursor": 10, "inhibitor": 100, "co-reactant": 100}}, "surfaces": {"TiSi₂(001)": {"is": "bare C54-TiSi₂(001)", "note": "This four-layer slab takes a slight (2×1) distortion, which is calculated and not a measured one.", "work_function_eV": {"r²SCAN+rVV10": 3.84}}, "SiOCH": {"is": "methylated amorphous SiO₂ (a model of SiOCH), with 2.8 Si–CH₃ and 1.4 OH per nm²", "note": "This is one patch of 1.5 nm² of one glass, whose sites differ from each other and from other patches'. It has strained small rings, and hollows about 5 Å deep. Its methyls are all on top, where a real low-k film also has them inside, and often pores.", "slab's_band_edges_from_the_vacuum_eV": {"r²SCAN+rVV10": {"highest_filled": -7.73, "lowest_empty": -1.43}, "HSE06-D3(BJ)": {"highest_filled": -8.57, "lowest_empty": -1.24}}}}, "precursor_on_the_clean_surfaces": {"TiSi₂(001)": {"cell": "1.57 nm², 96 atoms before the gas, 3×3 k-points and 540 eV", "whole_molecule": {"held_by": "2 bonds between its O and the face's Ti, 4 bonds between its C and the face's Si, 1 bond between its Ru and the face's Si and 3 bonds between its C and the face's Ti", "shortest_distances_Å": {"its O to the face's Ti": 1.9, "its C to the face's Si": 1.9, "its Ru to the face's Si": 2.44}, "its_most_stretched_bond": "C–O, by 20%", "bader_charge_of_the_bound_molecule_e": -3.59, "binding_energy_eV": {"r²SCAN+rVV10": -2.98, "rev-vdW-DF2": -2.72, "optB88-vdW": -2.64, "spread": "0.34 eV (11%)"}, "vibrations": "calculated", "desorption": {"log10_rate_constant_per_second": {"r²SCAN+rVV10": [-14.8, -8.0, -3.4], "rev-vdW-DF2": [-11.7, -5.5, -1.3], "optB88-vdW": [-10.8, -4.7, -0.6], "spread": [4.0, 3.3, 2.8]}}}, "fastest_reaction_by_r²SCAN+rVV10_at_250_C": {"equation": "Ru(tmm)(CO)₃ → Ru(CO)₃* + tmm*", "doubts": ["Some of these results are doubtful; see the notes after them."], "sort": "scission of its Ru–tmm bond", "lengths_at_its_top_Å": {"Ru–C, parting": 2.78}, "bader_charge_of_the_gas's_atoms_at_its_end_e": -2.51, "reaction_energy_eV": {"r²SCAN+rVV10": -4.21, "rev-vdW-DF2": -3.87, "optB88-vdW": -3.89, "spread": "0.34 eV (8%)"}, "vibrations": "calculated and estimated", "notes_on_the_results": {"doubts": ["A constrained structure stands in for its transition state, so its rate is rough."]}}, "other_reactions": [{"equation": "Ru(tmm)(CO)₃ → Ru(tmm)(CO)₂* + CO*, with further changes of bonds", "doubts": ["Some of these results are doubtful; see the notes after them."], "r²SCAN+rVV10": {"reaction_energy_eV": -3.96}, "notes_on_the_results": {"doubts": ["Bonds other than its own changed too, and the energies include that.", "Its reaction energy is that of a lower form of the product, to which no way was calculated."]}}]}, "SiOCH": {"cell": "1.45 nm², 109 atoms before the gas, 1×1 k-points and 540 eV", "whole_molecule": {"held_by": "1 hydrogen bond between its O and the face's H", "shortest_distances_Å": {"its O to the face's H": 2.1}, "bader_charge_of_the_bound_molecule_e": 0.0, "binding_energy_eV": {"r²SCAN+rVV10": -0.62, "rev-vdW-DF2": -0.55, "optB88-vdW": -0.78, "HSE06-D3(BJ)": -0.7, "ωB97M-V": -0.64, "spread": "0.23 eV (37%)"}, "vibrations": "calculated", "desorption": {"log10_rate_constant_per_second": {"r²SCAN+rVV10": [11.4, 12.6, "at once"], "rev-vdW-DF2": [12.3, "at once", "at once"], "optB88-vdW": [9.5, 11.0, 12.0], "HSE06-D3(BJ)": [10.5, 11.8, 12.7], "ωB97M-V": [11.2, 12.4, "at once"], "spread": [2.8, null, null]}}}, "fastest_reaction_by_r²SCAN+rVV10_at_250_C": {"equation": "O–H* + Ru(tmm)(CO)₃ → O–Ru(CO)₃(tmm·H)*", "doubts": ["Some of these results are doubtful; see the notes after them."], "sort": "addition of the face's O–H to its tmm ligand and its Ru", "lengths_at_its_top_Å": {"O–H, parting": 0.99, "H–C, forming": 1.87}, "bader_charge_of_the_gas's_atoms_at_its_end_e": 0.73, "reaction_energy_eV": {"r²SCAN+rVV10": -0.94, "rev-vdW-DF2": -0.77, "optB88-vdW": -1.09, "HSE06-D3(BJ)": -0.95, "ωB97M-V": -1.05, "spread": "0.32 eV (34%)"}, "vibrations": "calculated", "notes_on_the_results": {"doubts": ["By r²SCAN+rVV10 at 250 °C its product mostly falls back, so its rate rests on the assumed further step, and would be higher if that is quicker.", "Its saddle is very loose, or another motion's.", "Its reaction energy is that of a lower form of the product, to which no way was calculated."]}}, "other_reactions": [{"equation": "Ru(tmm)(CO)₃ → Ru(tmm)(CO)₂* + CO", "r²SCAN+rVV10": {"reaction_energy_with_the_by_product_in_the_gas_eV": 1.17}}]}}, "inhibitor_on_the_clean_surfaces": {"TiSi₂(001)": {"cell": "1.57 nm², 96 atoms before the gas, 3×3 k-points and 510 eV", "whole_molecule": {"held_by": "1 bond between its N and the face's Ti", "shortest_distances_Å": {"its N to the face's Ti": 2.5}, "its_most_stretched_bond": "Si–N, by 5%", "bader_charge_of_the_bound_molecule_e": -0.11, "binding_energy_eV": {"r²SCAN+rVV10": -1.28, "rev-vdW-DF2": -1.21, "optB88-vdW": -1.32, "spread": "0.11 eV (9%)"}, "vibrations": "calculated", "desorption": {"log10_prefactor_per_second_at_250_C": 19.5, "log10_rate_constant_per_second": {"r²SCAN+rVV10": [5.5, 8.2, 10.0], "rev-vdW-DF2": [6.2, 8.8, 10.5], "optB88-vdW": [5.0, 7.8, 9.7], "spread": [1.2, 1.0, 0.8]}}}, "fastest_reaction_by_r²SCAN+rVV10_at_250_C": {"equation": "SiMe₂(NMe₂)₂ → SiMe₂(NMe₂)* + NMe₂*, with further changes of bonds", "doubts": ["Some of these results are doubtful; see the notes after them."], "sort": "scission of its Si–NMe₂ bond", "lengths_at_its_top_Å": {"Si–N, parting": 2.02}, "bader_charge_of_the_gas's_atoms_at_its_end_e": -0.7, "vibrations": "calculated", "log10_prefactor_per_second_at_250_C": 11.2, "notes_on_the_results": {"doubts": ["By r²SCAN+rVV10 at 250 °C its product mostly falls back, so its rate rests on the assumed further step, and would be higher if that is quicker, as when its parts move apart on the metal or one of them desorbs.", "Another proposed path, which might be lower, came to nothing in DFT.", "Bonds other than its own changed too, and the energies include that."]}}, "other_reactions": [{"equation": "SiMe₂(NMe₂)₂ → C₆H₁₇N₂Si* + H*, by C–H scission", "doubts": ["Some of these results are doubtful; see the notes after them."], "notes_on_the_results": {"doubts": ["Its reaction energy is that of a lower form of the product, to which no way was calculated."]}}]}, "SiOCH": {"cell": "1.45 nm², 109 atoms before the gas, 1×1 k-points and 540 eV", "whole_molecule": {"held_by": "1 hydrogen bond between its N and the face's H", "shortest_distances_Å": {"its N to the face's H": 1.6}, "bader_charge_of_the_bound_molecule_e": 0.1, "binding_energy_eV": {"r²SCAN+rVV10": -0.92, "rev-vdW-DF2": -0.86, "optB88-vdW": -1.1, "HSE06-D3(BJ)": -0.95, "ωB97M-V": -0.9, "spread": "0.24 eV (26%)"}, "vibrations": "calculated", "desorption": {"log10_prefactor_per_second_at_250_C": 18.3, "log10_rate_constant_per_second": {"r²SCAN+rVV10": [8.5, 10.4, 11.6], "rev-vdW-DF2": [9.1, 10.8, 12.0], "optB88-vdW": [6.3, 8.6, 10.1], "HSE06-D3(BJ)": [8.0, 10.0, 11.3], "ωB97M-V": [8.6, 10.5, 11.7], "spread": [2.8, 2.2, 1.9]}}}, "fastest_reaction_by_r²SCAN+rVV10_at_250_C": {"equation": "O–H* + SiMe₂(NMe₂)₂ → O–SiMe₂(NMe₂)* + HNMe₂", "sort": "exchange of its NMe₂ with the face's O–H", "lengths_at_its_top_Å": {"O–H, parting": 1.72, "H–N, forming": 1.04, "Si–O, forming": 2.26}, "reaction_energy_with_the_by_product_in_the_gas_eV": {"r²SCAN+rVV10": -1.1, "rev-vdW-DF2": -1.01, "optB88-vdW": -1.2, "HSE06-D3(BJ)": -1.18, "ωB97M-V": -1.14, "spread": "0.19 eV (17%)"}, "desorption_barrier_of_the_by_product_eV": {"r²SCAN+rVV10": 0.42, "rev-vdW-DF2": 0.39, "optB88-vdW": 0.57, "HSE06-D3(BJ)": 0.47, "ωB97M-V": 0.46, "spread": "0.18 eV (43%)"}, "vibrations": "calculated", "log10_prefactor_per_second_at_250_C": 11.1}}}, "inhibitor_layers": {"SiOCH": {"form": "a layer of SiC₄H₁₂N from SiMe₂(NMe₂)₂, held by Si–O bonds, in place of some of the face's H (SiMe₂(NMe₂)₂ + H* → SiC₄H₁₂N* + C₂H₇N)", "doubts": ["Some of these results are doubtful; see the notes after them."], "molecules_in_the_cell": 1, "molecules_per_nm2": 0.7, "height_Å": 3.2, "bonds_to_the_face": {"Si–O": {"for_each_molecule": 1.0, "mean_Å": 1.64}}, "share_of_the_face_hidden_from_above": 0.26, "widest_opening_from_above_Å": 9.1, "face's_protons_left_in_the_cell": {"O–H": 1}, "energy_of_adding_the_first_eV": {"r²SCAN+rVV10": -1.12, "rev-vdW-DF2": -1.04, "optB88-vdW": -1.25, "HSE06-D3(BJ)": -1.21, "ωB97M-V": -1.17, "spread": "0.21 eV (19%)"}, "loss_by_H₂": {"equation": "C₄H₁₂NSi* + H₂ → C₄H₁₃NSi + H*", "reaction_energy_with_the_by_product_in_the_gas_eV": {"r²SCAN+rVV10": 1.63, "rev-vdW-DF2": 1.53, "optB88-vdW": 1.8, "HSE06-D3(BJ)": 1.63, "ωB97M-V": 1.66, "spread": "0.27 eV (17%)"}, "vibrations": "calculated", "log10_rate_per_molecule_per_second": {"r²SCAN+rVV10": [-27.3, -21.5, -17.5], "rev-vdW-DF2": [-25.9, -20.4, -16.6], "optB88-vdW": [-27.0, -21.2, -17.3], "HSE06-D3(BJ)": [-27.5, -21.6, -17.6], "ωB97M-V": [-28.9, -22.8, -18.6], "spread": [3.0, 2.4, 2.0]}}, "notes_on_the_results": {"doubts": ["The layer that we call full hides 26% of the face, not counting the face's own groups, and has an opening 9.1 Å wide. One more molecule can be added, and only our criterion on its energy stops the layer there."]}}}, "precursor_on_a_full_layer": {"TiSi₂(001)": {"note": "These take the layer as given, though r²SCAN+rVV10 doesn't show it to stay at 150 or 250 or 350 °C.", "cell": "1.57 nm², with 150 atoms in the slab and its layer, 2×2 k-points and a cutoff of 540 eV", "doubts": ["Some of these results are doubtful; see the notes after them."], "not_searched": ["The products of scission of its Ru–tmm bond didn't keep their bonds as DFT relaxed them.", "The products of scission of its Ru–CO bond didn't keep their bonds as DFT relaxed them."], "whole_molecule": {"held_by": "bonding of its O to the face's Ti, bonding of its C to the face's Si, bonding of its C to the face's Ti and bonding of its Ru to the face's Si", "shortest_distances_Å": {"its C to the face's Si": 1.94, "its O to the face's Ti": 1.89}, "height_of_its_Ru_above_the_undisturbed_layer's_highest_heavy_atom_Å": -1.0, "bader_charge_of_the_bound_molecule_e": -4.12, "binding_energy_eV": {"r²SCAN+rVV10": -1.65, "rev-vdW-DF2": -1.4, "optB88-vdW": -1.43, "spread": "0.25 eV (15%)"}, "vibrations": "estimated", "desorption": {"log10_prefactor_per_second_at_250_C": 21.4, "log10_rate_constant_per_second": {"r²SCAN+rVV10": [6.3, 8.7], "rev-vdW-DF2": [5.7, 8.7, 10.7], "optB88-vdW": [5.3, 8.4, 10.4]}}}, "notes_on_the_results": {"doubts": ["It counts as whole here, but has taken so much charge from the surface that it has all but reacted.", "Other bonds changed too, or an inhibitor was pushed up, and the energies include that."]}}, "SiOCH": {"cell": "1.45 nm², with 126 atoms in the slab and its layer, 1×1 k-points and a cutoff of 540 eV", "whole_molecule": {"held_by": "no bond or hydrogen bond, going by distances", "shortest_distances_Å": {"its H to the face's Si": 2.91}, "height_of_its_Ru_above_the_undisturbed_layer's_highest_heavy_atom_Å": -0.1, "bader_charge_of_the_bound_molecule_e": -0.01, "binding_energy_eV": {"r²SCAN+rVV10": -0.59, "rev-vdW-DF2": -0.53, "optB88-vdW": -0.8, "HSE06-D3(BJ)": -0.67, "ωB97M-V": -0.62, "spread": "0.27 eV (46%)"}, "vibrations": "estimated", "desorption": {"log10_prefactor_per_second_at_250_C": 17.6, "log10_rate_constant_per_second": {"r²SCAN+rVV10": [11.8, 13.0, "at once"], "rev-vdW-DF2": [12.5, "at once", "at once"], "optB88-vdW": [9.3, 10.9, 12.0], "HSE06-D3(BJ)": [10.9, 12.2, 13.0], "ωB97M-V": [11.4, 12.6, "at once"], "spread": [3.2, null, null]}}}, "fastest_reaction_by_r²SCAN+rVV10_at_250_C": {"equation": "O–H* + Ru(tmm)(CO)₃ → O–Ru(CO)₃(tmm·H)*", "doubts": ["Some of these results are doubtful; see the notes after them."], "sort": "addition of the face's O–H to its tmm ligand and its Ru", "lengths_at_its_top_Å": {"O–H, parting": 1.13, "H–C, forming": 1.52, "Ru–O, forming": 2.19}, "reaction_energy_eV": {"rev-vdW-DF2": 0.0, "optB88-vdW": -0.39, "HSE06-D3(BJ)": -0.1, "ωB97M-V": -0.26}, "vibrations": "estimated", "log10_prefactor_per_second_at_250_C": 12.4, "notes_on_the_results": {"doubts": ["By r²SCAN+rVV10 at 250 °C its product mostly falls back, so its rate rests on the assumed further step, and would be higher if that is quicker.", "Its saddle wasn't followed down to the reactants and the products.", "Its product is a lower form that another search met, perhaps at another place, and no path to that form was searched."]}}, "other_reactions": [{"equation": "[C₄H₁₂NSi]* + Ru(tmm)(CO)₃ → [C₄H₁₂NSi]Ru(tmm)(CO)₂* + CO, where the inhibitor's group is in square brackets", "doubts": ["Some of these results are doubtful; see the notes after them."], "r²SCAN+rVV10": {"reaction_energy_with_the_by_product_in_the_gas_eV": 0.77}, "notes_on_the_results": {"doubts": ["Its saddle wasn't followed down to the reactants and the products."]}}]}}, "precursor_on_a_layer_with_one_molecule_missing": {"TiSi₂(001)": {"note": "These take the layer as given, though r²SCAN+rVV10 doesn't show it to stay at 150 or 250 or 350 °C.", "cell": "1.57 nm², with 123 atoms in the slab and its layer, 2×2 k-points and a cutoff of 540 eV", "doubts": ["Some of these results are doubtful; see the notes after them."], "not_searched": ["No further reaction was searched, since in the learned potential the precursor reacts freely with the face itself."], "whole_molecule": {"held_by": "bonding of its O to the face's Ti, bonding of its C to the face's Si, bonding of its Ru to the face's Si and bonding of its C to the face's Ti", "shortest_distances_Å": {"its C to the face's Si": 1.9, "its O to the face's Ti": 1.91}, "height_of_its_Ru_above_the_undisturbed_layer's_highest_heavy_atom_Å": -0.9, "bader_charge_of_the_bound_molecule_e": -3.66, "binding_energy_eV": {"r²SCAN+rVV10": -3.15, "rev-vdW-DF2": -2.85, "optB88-vdW": -2.88, "spread": "0.30 eV (10%)"}, "vibrations": "estimated", "desorption": {"log10_prefactor_per_second_at_250_C": 20.0, "log10_rate_constant_per_second": {"r²SCAN+rVV10": [-16.7, -9.6], "rev-vdW-DF2": [-13.1, -6.8, -2.5], "optB88-vdW": [-13.5, -7.1]}}}, "fastest_reaction_by_r²SCAN+rVV10_at_250_C": {"equation": "Ru(tmm)(CO)₃ → Ru(CO)₃* + tmm*", "doubts": ["Some of these results are doubtful; see the notes after them."], "sort": "scission of its Ru–tmm bond", "reaction_energy_eV": {"r²SCAN+rVV10": -3.3, "rev-vdW-DF2": -3.02, "optB88-vdW": -3.12, "spread": "0.28 eV (8%)"}, "vibrations": "estimated", "notes_on_the_results": {"doubts": ["No barrier was found on the path to its product, so its rate is an upper limit.", "That nothing hinders its way from the gas is the learned potential's finding alone.", "Other bonds changed too, or an inhibitor was pushed up, and the energies include that."]}}, "notes_on_the_results": {"doubts": ["It counts as whole here, but has taken so much charge from the surface that it has all but reacted.", "Other bonds changed too, or an inhibitor was pushed up, and the energies include that."]}}, "SiOCH": "The cell holds one molecule, so this is the clean surface."}, "comparison": {"about": "These are calculated steps on ideal slabs, and no forecast of whether or where a film grows, even where the methods agree. A rule that we built on such steps called 22 of 50 published cases of selective deposition rightly (44%), where always saying “no selectivity” gets 25. What follows comes from the same states as the rates above. The precursor's uptake is how often an empty site gains it for at least a second. Where the bound molecule stays that long, every collision is assumed to count, less any that a calculated saddle before that state turns back. Otherwise it's the collisions times the chance of its likeliest reaction that leaves its central atom there. It has a range where a product can fall back or carry that atom off, or where the whole molecule, if it ignored its neighbours, would fill most sites but leaves within a second, as the further step that uses that state up takes a second or no time. Where r²SCAN+rVV10 has a by-product leave within that second, its calculated exit is the further step, and gives no range. By our own criterion the inhibitor stays where a lone molecule takes the layer's form within 100 s at 100 Pa, and then can't return to the gas within a second. A form that loses an H to a metal, or an acidic one to a bare metallic nitride's N or a metal's adsorbed O (whose hop to the metal is assumed), stays instead unless it's over 0.2 eV uphill in free energy, with that H adsorbed or gone as H₂ at 0.1 Pa, and always where we lack the H's energy. The layer is then taken to be complete, unless heat removes one of its molecules, or takes one over the top of a scission on a metal (other than a β hydrogen's), within a second, which may only thin it, and the precursor then has no rate. Nor has it where a form that wouldn't last crosses such a top, or loses one of two fragments other than H, sooner than it returns to the gas. Otherwise, where no form stays the surface is taken to be clean, though a few molecules may still break there, and where only another form does, whose layer wasn't calculated, the precursor has no rate. A layer is full by our own cut-off on what a further molecule gains, and a missing molecule's site is as it was before the inhibitor came. Further bonds, cross-links and reactions of a molecule's leftover ligands are left out, and only a few sorts of loss were searched. A form that has given off a by-product is assumed not to return, though on a hydroxylated oxide it might, by taking a neighbouring OH's proton.", "the_inhibitor's_fate": {"TiSi₂(001)": {"note": "These leave out a possible way of decomposing, which wasn't searched.", "r²SCAN+rVV10": ["thins or decomposes", "thins or decomposes", "thins or decomposes"], "rev-vdW-DF2": ["thins or decomposes", "thins or decomposes", "thins or decomposes"], "optB88-vdW": ["thins or decomposes", "thins or decomposes", "thins or decomposes"]}, "SiOCH": {"note": "These leave out its decomposition, which has no calculated rate.", "r²SCAN+rVV10": ["stays", "stays", "stays"], "rev-vdW-DF2": ["stays", "stays", "stays"], "optB88-vdW": ["stays", "stays", "stays"], "HSE06-D3(BJ)": ["stays", "stays", "stays"], "ωB97M-V": ["stays", "stays", "stays"]}}, "log10_of_the_precursor's_uptake_on_TiSi₂(001)_over_that_on_SiOCH": {"without the inhibitor": {"r²SCAN+rVV10": [11.0, 10.3, "8.9 to 11.4"], "rev-vdW-DF2": [11.2, "9.9 to 11.8", "9.0 to 12.7"], "optB88-vdW": [8.2, "7.5 to 8.8", "7.0 to 10.2"], "spread": [3.0, 3.0, 2.5]}}, "at_250_C": {"the inhibitor": "By r²SCAN+rVV10, on TiSi₂(001) the inhibitor thins or decomposes, and on SiOCH it stays. On TiSi₂(001) the layer's form lasts only by the energy of its own first molecule, which is lower than that of the product that the reaction's path reached. On TiSi₂(001) heat breaks up a better-held molecule of the layer in very roughly 10^-3 s (C₄H₁₂NSi* → CH₃* + C₃H₉NSi*, +0.4 eV), though its fragments may rejoin. What that leaves can differ from the calculated gap. On TiSi₂(001) H₂ may remove the layer quickly, but that step has no sound rate. On SiOCH one more molecule would still lower the free energy, by about 0.5 eV, so a real layer may be denser, and may block better. On SiOCH the layer that we call full hides only 26% of the face, not counting any groups of the face's own. On SiOCH each of its molecules keeps a reactive group on its Si, whose further reactions are left out. On SiOCH no rate is given for the layer's loss by heat.", "without the inhibitor": "By r²SCAN+rVV10, on TiSi₂(001) the precursor binds by 3.0 eV and stays, and is assumed to be taken up at every collision, which is an upper limit, as any barrier on its way in is left out. On SiOCH the precursor is taken up by reacting (O–H* + Ru(tmm)(CO)₃ → O–Ru(CO)₃(tmm·H)*), at about 10^-6 s⁻¹. On SiOCH that reaction may have an easier way than the one that is given, so the rate may be too low. Its calculated uptake is at least tenfold faster on TiSi₂(001) by all 3 methods."}}}